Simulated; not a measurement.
{"step": "CH3CH2CH2C* → CH3CH2CHC* + H*", "face": "Co(0001)", "about": "Part of a network of reactions for the thermal atomic layer deposition of Co on itself. The slab was cut from the crystal at rev-vdW-DF2's lattice (a = 2.478, c = 4.003 Å), and is 6.0 Å thick, with its lowest 50% of atoms held. It's a magnet in rev-vdW-DF2, with up to 1.7 μB on an atom, and the learned potentials that proposed its structures take no spin. In rev-vdW-DF2's tests of this slab with Cl, CO and an adatom, a finer k-mesh than the energies' moved an energy of adsorption by up to 0.02 eV (1.2%), a wider cell (where the site was the same) by 0.01 eV (0.7%), and more held layers by 0.02 eV (0.9%), where the percentages are of those energies' mean size. r²SCAN+rVV10 makes the clean slab a stronger magnet than rev-vdW-DF2 does (1.80 μB an atom against 1.67), and can stand apart on it: counted from CH₄ and H₂, it puts a C atom 0.67 eV higher, against at most 0.13 on the pure metals without spin.", "method": "Plane-wave PAW DFT in our DFT code. rev-vdW-DF2 made the structures and vibrations, from starts that learned potentials proposed, and r²SCAN+rVV10, optB88-vdW and RPBE are single points on those structures. optB88-vdW is close kin to rev-vdW-DF2, so their agreement shows little, and RPBE has no dispersion, so it binds large fragments too weakly. A star marks what is adsorbed. Each fragment is alone in its cell on a clean face, where a film that grows is crowded and rough. Energies are electronic, with no zero-point energy unless they say so. The slab is Co64, with its lowest 32 atoms held, in a cell of 0.85 nm² by 25 Å, with a dipole correction. Its k-mesh is 2×2 shifted for structures and 3×3 shifted for energies, which are extrapolated from a Gaussian smearing of 0.2 eV. Each energy had a search for lower electronic states. rev-vdW-DF2's also tested for a magnet, and the other methods have spin only where it found one. Wavenumbers are with the slab held still, so by the reduced mass the stretch of a bond to one of its atoms is too low, by up to about half where that atom is much the lighter. Reactants and products are each at their lowest found, and apart, from runs that aren't among those timed here. Atoms count as bonded within 1.22 times the sum of their covalent radii plus 0.1 Å, and hollows of different stacking aren't told apart.", "search": "The learned potential PET-MAD began 18 scans and 40 guesses with the bonds half made, and refined the lowest, which it also tried at 24 other places. Another learned potential climbed from 32 copies of the lowest tops. DFT tried 3 of the lowest paths, and a lower one may exist. Moves between sites and conformers are taken to be faster than the step. One calculator jumped between all these structures, which is the likely cause of any warning on its trajectory's energy.", "known_errors": ["Against 15 barriers of small molecules on Ru, Rh, Ir and NiAl, derived from measurements (three are those of functionals that match molecular beams, one of them RPBE), the mean absolute error was 0.41 eV (46% of the mean size) in rev-vdW-DF2, 0.50 (55%) in r²SCAN+rVV10, 0.35 (39%) in optB88-vdW and 0.16 (18%) in RPBE. On average rev-vdW-DF2 put the 7 from the gas 0.56 eV (77%) too low, the 5 splittings on the surface 0.29 eV (31%) too low and the 3 recombinations 0.28 eV (22%) too high. In rev-vdW-DF2, 29 differences between them of over 0.2 eV (0.87 on average) were 58% off, and 86% had the right sign. So rev-vdW-DF2 missed our pass mark (0.2 eV and 25%, with differences under 50% off and 85% right in sign). RPBE met it. Trends between faces are barely tested. No measured case had a halogen, a precursor or a large ligand, or was on Mo or a silicide.", "A random 162 steps were searched again on PET-MAD alone, about three times as hard and from another seed. In rev-vdW-DF2 its top was over 0.1 eV lower (about 14% of a typical barrier) in 24, and that much higher in 11. Only 10 of the lower ones were converged saddles that lead to the products, and those were at most 0.5 eV lower.", "As a test of the program alone, VASP made r²SCAN+rVV10 single points on the same structures for 1099 steps of smaller fragments without spin. Its barriers differed from our DFT code's by a mean 0.004 eV (0.6% of their mean size), and by at most 0.03."], "outcome": "The top is a saddle that was converged on DFT's forces, with a negative curvature along its mode. DFT relaxations from its two sides gave the structures before and after it. Those could stop at 0.05 eV/Å, so either may be a shelf and no true minimum.", "top_above_the_reactants_eV": {"rev-vdW-DF2": 0.53, "r²SCAN+rVV10": 0.51, "optB88-vdW": 0.62, "RPBE": 0.72, "range": "0.21 eV, 35% of their mean size (0.11 eV without RPBE)"}, "reaction_energy_eV": {"rev-vdW-DF2": -0.01, "r²SCAN+rVV10": -0.14, "optB88-vdW": 0.05, "RPBE": 0.17, "range": "0.31 eV, of values near zero (0.19 eV without RPBE)", "signs": "differ"}, "rates": {"about": "By transition-state theory, at kT/h over the highest in free energy of the top and the two sides, with no tunnelling, diffusion or count of equivalent paths. Where two fragments meet, a constant is per site, and is to be multiplied by both coverages. The adsorbate's atoms vibrate harmonically on a rigid slab, with imaginary modes and those under 50 cm⁻¹ raised to that, which understates the entropy of what is loosely bound.", "°C": [200, 300, 400], "forward": {"rev-vdW-DF2_zero_point_change_to_the_top_eV": -0.14, "rev-vdW-DF2_prefactor_over_the_top_at_300_°C_per_s": "4.5e+12", "log10_rate_constant_per_s": {"rev-vdW-DF2": [8.5, 9.3, 9.8], "r²SCAN+rVV10": [8.6, 9.4, 9.9], "optB88-vdW": [7.5, 8.4, 9.1], "RPBE": [6.4, 7.6, 8.4], "range": [2.2, 1.8, 1.5], "range_without_RPBE": [1.1, 1.0, 0.8]}}, "backward": {"rev-vdW-DF2_zero_point_change_to_the_top_eV": -0.01, "rev-vdW-DF2_prefactor_over_the_top_at_300_°C_per_s": "7.7e+12", "log10_rate_constant_per_s": {"rev-vdW-DF2": [7.2, 8.2, 8.9], "r²SCAN+rVV10": [6.0, 7.2, 8.1], "optB88-vdW": [6.8, 7.9, 8.7], "RPBE": [7.0, 8.1, 8.8], "range": [1.2, 1.0, 0.8], "range_without_RPBE": [1.2, 1.0, 0.8]}}}, "in_rev-vdW-DF2": {"apart": {"CH3CH2CH2C*": "C to 3 Co", "CH3CH2CHC*": "C to 3 Co; C to 1 Co", "H*": "H to 3 Co"}, "along_the_path": {"before": {"eV_against_the_top_on_the_structures_mesh": -0.5, "parting_C2–H3_Å": 1.11, "bonded": "C to 3 Co"}, "top": {"eV_against_the_top_on_the_structures_mesh": 0.0, "parting_C2–H3_Å": 1.56, "bonded": "C to 3 Co; C to 1 Co; H to 1 Co"}, "after": {"eV_against_the_top_on_the_structures_mesh": -0.42, "parting_C2–H3_Å": 2.55, "bonded": "C to 3 Co; C to 1 Co; H to 3 Co"}}, "at_the_top": {"bonds_to_the_slab_Å": {"C1–Co(s)": [1.86, 1.86, 1.89], "C2–Co(s)": [2.16], "H3–Co(s)": [1.56]}, "own_bonds_Å": {"C1–C2": 1.43, "C2–C5": 1.52, "C5–C8": 1.52}, "bader_charge_e": -0.54, "bader_charges_e": {"C1": -0.53, "C2": -0.06, "C5": 0.06, "C8": 0.03}, "work_function_eV": {"clean": 5.21, "with_it": 4.45}, "d_band_centre_of_the_bonded_atoms_when_clean_eV": -1.39, "moment_of_the_cell_μB": {"clean": 106.89, "with_it": 104.51}, "largest_move_of_a_slab_atom_Å": 0.12, "wavenumbers_cm-1": "873i 66 77 121 203 232 267 342 424 491 555 595 762 865 985 1022 1061 1071 1186 1223 1269 1320 1364 1405 1440 1442 1746 2872 2918 2929 2966 2986 3015", "structure_Å": "C1 0.00 0.00 1.20; C2 0.00 1.03 2.20; H3 -0.12 2.38 1.41; H4 -0.95 1.18 2.73; C5 1.22 1.31 3.06; H6 1.23 0.54 3.86; H7 2.13 1.13 2.46; C8 1.24 2.70 3.67; H9 0.33 2.89 4.26; H10 2.11 2.83 4.34; H11 1.30 3.48 2.89; Co(s) -1.28 -0.70 0.06; Co(s) 1.26 -0.71 0.04; Co(s) -0.02 1.54 0.10"}}, "run_times": ["a search for a fragment's poses with the learned potential PET-MAD (75 atoms): 536 s on 16 vCPUs (AMD EPYC).", "a search for a step's saddles with the learned potential PET-MAD (75 atoms): 992 s on 16 vCPUs (AMD EPYC).", "rev-vdW-DF2 search for a saddle and its ends in our DFT code, with the learned potential PET-MAD choosing the steps (75 atoms): 1,241 s on 16 vCPUs (AMD EPYC).", "rev-vdW-DF2 relaxation of a slab in our DFT code (64 atoms): 82 s on 16 vCPUs (Intel Xeon).", "rev-vdW-DF2 single point on a slab in our DFT code, with a search for lower electronic states, 3 runs (64 to 75 atoms): 125 to 431 s each on 16 vCPUs (AMD EPYC, Intel Xeon).", "r²SCAN+rVV10 single point on a slab in our DFT code, with a search for lower electronic states, 2 runs (64 to 75 atoms): 292 to 301 s each on 16 vCPUs (AMD EPYC).", "optB88-vdW single point on a slab in our DFT code, with a search for lower electronic states, 2 runs (64 to 75 atoms): 136 to 215 s each on 16 vCPUs (AMD EPYC).", "RPBE single point on a slab in our DFT code, with a search for lower electronic states, 2 runs (64 to 75 atoms): 103 to 243 s each on 16 vCPUs (AMD EPYC, Intel Xeon).", "searches for saddles and their ends with a learned potential, and not DFT (75 atoms): 22 s on one shared H100.", "rev-vdW-DF2 force constants of an adsorbate by finite differences in our DFT code, 2 runs (75 atoms): 848 to 2,672 s each on 16 vCPUs (AMD EPYC, Intel Xeon)."]}